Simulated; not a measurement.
{"material": "amorphous SiO₂/largely crystalline HfO₂ with an oxide layer of 75% Th and 25% Al", "family": "dipole layers between amorphous silica and largely crystalline hafnia", "design": {"dopant": "Th", "codopant": "Al", "share": 25}, "added_cations_1e14_per_cm2": {"Al": 1.81, "Th": 5.44}, "method": "Learned potentials made this structure. NEP89 quenched the two films, and PET-MAD relaxed them, and then, with every mass set to 25 u, melted the middle of the stack at 5000 K, held it at 3200 K for 4.5 ps, cooled it to 1400 K in 9 ps and then to 100 K, and relaxed it. r²SCAN at 500 eV (PAW, Γ point, dipole correction) then relaxed it for up to 12 steps, towards 0.12 eV/Å. Atoms tagged 0 stayed where the potentials put them, and those tagged 2 moved as one body. The undoped stacks' and crystalline oxides' values were calculated beforehand in the DFT code, with the same PAW files. A threshold shift is the vacuum step of a blank, which is the same stack with a layer of HfO₂, less this stack's.", "check_against_measurements": "This method missed its check: for six elements, differences between mean shifts were 0.32 V off, where 0.25 was allowed and predicting no change gives 0.44. That supports a large change's direction, and not its size. The other quantities are unchecked. Measured with Al alone, in other stacks: +40 mV for each 10¹⁴/cm² (Suarez-Segovia et al., IEEE Electron Device Letters), and +0.12 V for 0.56 nm of its oxide (Zheng et al., IEEE Transactions on Electron Devices, 2022). No measured shift was compared for Th.", "limits": "There is no silicon channel, gate metal or fixed charge, and the layer was put at the interface by hand. The potentials have no explicit long-range electrostatics. PET-MAD's energies favour large dipoles more than r²SCAN's do, so it probably exaggerates differences between layers. The slab's free faces can set its gap. The melt's height is fixed by an assumed volume for each oxide, which the added thickness mostly repeats.", "note": "This is one small glass. Its step scatters from glass to glass by 0.6 to 1.2 V, depending on the layer, so only the mean of many is a prediction. A state's shares are as the DFT code divides it among the atoms, and another division would give other shares.", "zero_of_the_shifts": "The blank only adds HfO₂ to HfO₂, which should shift nothing, yet its vacuum step lies 0.26 ± 0.05 V from that of the stack with no layer, for an unknown cause. So the zero of these shifts is unsure by about that much, and those from the blank were mostly more negative than the measured ones. This layer's mean shift is negative from the blank and positive from the stack with no layer, so the calculation doesn't show which way it moves a threshold.", "threshold_shift_of_all_cells_V": {"mean": -0.252, "standard_error": 0.064, "cells": 127, "mean_from_the_stack_with_no_layer": 0.019}, "r2SCAN": {"vacuum_step_hafnia_less_silica_eV": -1.562, "slab_gap_eV": 4.224, "highest_filled_state_shares": {"O": 0.95, "Si": 0.0, "Hf": 0.05, "Al": 0.0, "Th": 0.0}, "lowest_empty_state_shares": {"O": 0.45, "Si": 0.0, "Hf": 0.52, "Al": 0.0, "Th": 0.03}, "threshold_shift_V": -0.113, "largest_force_left_eV_per_angstrom": 0.106, "dopants": {"Al": {"effective_coordination_number": 3.79, "oxygen_bond_angstrom": 1.765, "share_of_its_oxygens_on_Si": 0.5, "share_of_its_oxygens_on_Hf": 0.25}, "Th": {"effective_coordination_number": 5.65, "oxygen_bond_angstrom": 2.361, "share_of_its_oxygens_on_Si": 0.38, "share_of_its_oxygens_on_Hf": 0.62}}, "Si_O_Si_bridges": 41, "oxygens_on_one_Si": 14, "O_O_bonds": 0}, "structure_from_the_learned_potentials": {"cell_angstrom": [10.5, 10.5, 30.0], "elements": "O O O Si O O O Si Si Si O O O O Si O O O O O O O O O O Si Si O O O Si Si O Si O O Si O O O Si Si Si O Si O O Si O O O O O O O O Si O Si O O Si Si O Si O Si Si O Si O O O Hf O O Hf O O Hf O O O Hf O O Hf Hf Hf O O Hf Hf O O O Hf Hf O O O O O O O Hf O Hf Hf Hf O O O O O O O Hf O O Hf O O Hf O Hf O O O Hf Hf O Hf O O O O O O O O Hf Hf O Al O O O Th O O O Th O Th O O O Th O O O Th O O Al Th", "tags": "10011101101011011000001010011010111000100000101001110010001011000011011122122111111212222111221121222212211112121222111122112111111121211222212111111111111111111111111", "positions_angstrom": [[5.982, 5.714, 14.082], [8.244, 7.063, 5.389], [1.873, 1.411, 7.208], [2.108, 5.647, 11.838], [0.735, 6.389, 12.237], [2.42, 6.073, 10.316], [1.326, 9.439, 7.477], [7.901, 6.262, 11.233], [9.805, 2.656, 9.822], [7.905, 9.722, 8.684], [6.441, 1.308, 11.895], [9.821, 8.393, 6.667], [9.133, 7.301, 10.937], [4.685, 3.853, 10.861], [4.308, 3.884, 6.597], [0.606, 2.562, 10.693], [6.209, 2.321, 9.469], [9.495, 9.501, 9.014], [7.973, 9.884, 5.474], [5.726, 4.216, 5.874], [7.394, 2.097, 5.741], [3.8, 10.243, 7.702], [7.316, 8.166, 14.465], [7.485, 3.846, 7.791], [7.436, 5.794, 9.73], [7.238, 3.66, 6.178], [0.405, 1.994, 6.958], [10.004, 3.426, 16.241], [8.325, 5.104, 12.287], [1.698, 5.361, 7.944], [3.356, 7.8, 13.554], [2.68, 9.256, 8.325], [4.361, 3.605, 17.866], [2.043, 9.881, 11.442], [8.588, 1.796, 10.459], [7.784, 0.582, 7.804], [1.443, 4.853, 6.414], [3.001, 4.612, 5.903], [3.303, 6.358, 12.757], [8.394, 4.509, 5.399], [8.338, 4.94, 8.649], [3.43, 1.327, 7.598], [1.965, 6.646, 8.883], [0.536, 7.417, 8.94], [6.27, 7.211, 13.57], [4.382, 4.26, 8.201], [9.382, 4.21, 9.633], [0.031, 8.687, 8.07], [7.431, 8.528, 7.646], [2.526, 9.705, 9.913], [2.16, 0.892, 12.082], [4.919, 8.067, 13.865], [0.649, 3.451, 6.321], [0.347, 5.81, 5.61], [7.05, 10.178, 9.973], [4.195, 2.248, 6.51], [9.213, 5.822, 5.925], [9.158, 5.789, 7.552], [7.042, 1.294, 10.415], [9.852, 1.128, 6.077], [9.657, 8.08, 13.322], [1.0, 4.005, 16.612], [8.248, 0.815, 6.25], [3.086, 7.684, 8.265], [8.273, 8.459, 6.231], [10.147, 2.132, 8.353], [10.326, 7.707, 11.93], [4.791, 3.147, 9.409], [3.798, 1.894, 9.07], [8.934, 7.862, 14.71], [3.064, 9.146, 12.572], [6.712, 7.128, 11.999], [9.117, 0.992, 22.335], [5.193, 9.829, 23.036], [7.227, 4.421, 16.854], [3.919, 2.686, 24.233], [5.392, 6.15, 22.723], [1.248, 4.143, 18.282], [9.478, 7.877, 21.798], [7.69, 4.915, 20.61], [2.852, 9.787, 20.262], [10.22, 1.523, 18.502], [10.115, 10.186, 20.308], [2.812, 7.712, 23.98], [4.77, 6.685, 20.22], [1.025, 4.362, 22.54], [5.286, 2.616, 22.693], [7.746, 0.95, 23.871], [0.355, 6.359, 22.523], [9.741, 6.814, 17.762], [6.653, 1.303, 19.357], [4.632, 0.498, 20.022], [2.572, 4.365, 23.843], [3.373, 9.667, 24.428], [8.798, 3.788, 22.002], [7.183, 6.695, 21.688], [10.454, 2.561, 22.8], [7.868, 6.258, 17.096], [5.992, 8.098, 23.525], [6.841, 5.937, 24.221], [3.779, 4.27, 22.198], [6.307, 4.335, 22.316], [9.766, 5.588, 20.43], [8.706, 9.471, 23.834], [1.118, 8.307, 23.07], [9.541, 7.506, 19.656], [5.684, 1.687, 16.851], [3.618, 1.918, 16.908], [10.323, 3.42, 19.448], [7.968, 7.571, 23.395], [5.536, 9.378, 20.947], [9.115, 2.62, 24.353], [8.391, 1.141, 14.461], [1.442, 2.695, 24.405], [1.543, 6.121, 24.284], [1.096, 0.704, 22.865], [8.023, 8.974, 19.48], [6.148, 8.07, 19.401], [5.199, 9.63, 18.455], [5.978, 4.443, 19.632], [10.204, 9.8, 22.272], [3.846, 7.74, 22.322], [4.606, 2.466, 20.561], [1.289, 0.043, 19.132], [6.13, 0.007, 24.611], [6.418, 3.112, 18.152], [8.317, 3.427, 19.24], [7.645, 6.451, 19.17], [9.665, 8.814, 15.761], [2.878, 7.716, 20.221], [3.372, 0.436, 14.035], [1.465, 0.4, 14.592], [7.879, 4.263, 23.718], [0.692, 2.442, 20.817], [6.41, 0.888, 22.306], [1.893, 6.279, 21.067], [3.028, 1.227, 18.669], [6.64, 2.702, 24.201], [9.271, 5.996, 23.731], [3.796, 0.89, 22.357], [3.998, 5.978, 24.242], [8.434, 0.468, 19.121], [2.672, 1.086, 24.004], [1.98, 2.779, 16.2], [1.26, 2.557, 12.254], [2.264, 4.1, 12.274], [6.685, 3.061, 13.854], [1.279, 5.456, 16.002], [3.674, 4.459, 19.826], [8.842, 6.298, 15.225], [3.76, 2.35, 14.07], [2.924, 6.9, 18.37], [6.094, 9.96, 16.276], [3.766, 0.092, 15.997], [1.372, 7.552, 16.863], [8.172, 0.225, 17.215], [0.018, 2.859, 13.463], [5.605, 0.248, 14.226], [4.828, 4.008, 13.042], [0.669, 9.027, 11.519], [2.469, 7.932, 14.852], [6.515, 7.718, 17.254], [10.221, 0.77, 15.775], [1.117, 9.958, 17.3], [0.922, 8.278, 19.336], [6.863, 1.298, 13.577], [8.805, 3.949, 14.177]]}, "structure_after_r2SCAN": {"cell_angstrom": [10.5, 10.5, 30.0], "elements": "O O O Si O O O Si Si Si O O O O Si O O O O O O O O O O Si Si O O O Si Si O Si O O Si O O O Si Si Si O Si O O Si O O O O O O O O Si O Si O O Si Si O Si O Si Si O Si O O O Hf O O Hf O O Hf O O O Hf O O Hf Hf Hf O O Hf Hf O O O Hf Hf O O O O O O O Hf O Hf Hf Hf O O O O O O O Hf O O Hf O O Hf O Hf O O O Hf Hf O Hf O O O O O O O O Hf Hf O Al O O O Th O O O Th O Th O O O Th O O O Th O O Al Th", "tags": "10011101101011011000001010011010111000100000101001110010001011000011011122122111111212222111221121222212211112121222111122112111111121211222212111111111111111111111111", "positions_angstrom": [[5.872, 5.728, 14.02], [8.244, 7.063, 5.389], [1.873, 1.411, 7.208], [1.976, 5.647, 11.808], [0.628, 6.452, 12.136], [2.398, 6.042, 10.308], [1.326, 9.439, 7.477], [7.79, 6.271, 11.19], [9.762, 2.652, 9.811], [7.905, 9.722, 8.684], [6.38, 1.279, 11.838], [9.821, 8.393, 6.667], [8.998, 7.334, 10.858], [4.581, 3.831, 10.892], [4.308, 3.884, 6.597], [0.515, 2.54, 10.746], [6.187, 2.362, 9.465], [9.495, 9.501, 9.014], [7.973, 9.884, 5.474], [5.726, 4.216, 5.874], [7.394, 2.097, 5.741], [3.8, 10.243, 7.702], [7.157, 8.205, 14.349], [7.485, 3.846, 7.791], [7.368, 5.759, 9.692], [7.238, 3.66, 6.178], [0.405, 1.994, 6.958], [9.686, 3.614, 16.316], [8.235, 5.137, 12.255], [1.698, 5.361, 7.944], [3.203, 7.788, 13.503], [2.68, 9.256, 8.325], [4.068, 3.588, 17.62], [1.926, 9.905, 11.396], [8.54, 1.791, 10.42], [7.784, 0.582, 7.804], [1.443, 4.853, 6.414], [3.001, 4.612, 5.903], [3.172, 6.335, 12.742], [8.394, 4.509, 5.399], [8.338, 4.94, 8.649], [3.43, 1.327, 7.598], [1.965, 6.646, 8.883], [0.536, 7.417, 8.94], [6.124, 7.223, 13.482], [4.382, 4.26, 8.201], [9.382, 4.22, 9.634], [0.031, 8.687, 8.07], [7.431, 8.528, 7.646], [2.477, 9.714, 9.898], [2.075, 0.91, 12.048], [4.764, 8.058, 13.812], [0.649, 3.451, 6.321], [0.347, 5.81, 5.61], [7.018, 10.175, 9.946], [4.195, 2.248, 6.51], [9.213, 5.822, 5.925], [9.158, 5.789, 7.552], [6.999, 1.29, 10.378], [9.852, 1.128, 6.077], [9.516, 8.094, 13.232], [0.755, 4.034, 16.546], [8.248, 0.815, 6.25], [3.086, 7.684, 8.265], [8.273, 8.459, 6.231], [10.147, 2.132, 8.353], [10.196, 7.757, 11.838], [4.76, 3.161, 9.426], [3.798, 1.894, 9.07], [8.763, 7.876, 14.603], [2.91, 9.111, 12.511], [6.57, 7.13, 11.916], [8.72, 0.982, 22.16], [4.796, 9.819, 22.86], [6.959, 4.41, 16.654], [3.522, 2.676, 24.058], [4.996, 6.14, 22.548], [1.057, 4.178, 18.206], [9.096, 7.868, 21.613], [7.341, 4.897, 20.429], [2.543, 9.779, 20.094], [9.954, 1.487, 18.286], [9.813, 10.175, 20.14], [2.416, 7.702, 23.804], [4.438, 6.629, 20.142], [0.628, 4.352, 22.365], [4.89, 2.606, 22.518], [7.35, 0.94, 23.696], [-0.042, 6.349, 22.348], [9.464, 6.786, 17.612], [6.332, 1.258, 19.153], [4.317, 0.486, 19.829], [2.176, 4.355, 23.667], [2.977, 9.657, 24.253], [8.402, 3.78, 21.844], [6.812, 6.676, 21.505], [10.057, 2.551, 22.625], [7.587, 6.246, 16.944], [5.595, 8.088, 23.349], [6.444, 5.927, 24.045], [3.382, 4.26, 22.022], [5.91, 4.325, 22.141], [9.409, 5.561, 20.25], [8.31, 9.461, 23.658], [0.721, 8.297, 22.895], [9.24, 7.493, 19.488], [5.435, 1.678, 16.652], [3.355, 1.924, 16.658], [9.991, 3.401, 19.187], [7.571, 7.561, 23.219], [5.191, 9.342, 20.79], [8.718, 2.61, 24.177], [8.194, 1.238, 14.406], [1.045, 2.685, 24.23], [1.146, 6.111, 24.109], [0.7, 0.694, 22.689], [7.697, 8.961, 19.349], [5.836, 8.033, 19.284], [4.88, 9.561, 18.311], [5.663, 4.424, 19.412], [9.807, 9.79, 22.096], [3.449, 7.73, 22.146], [4.286, 2.452, 20.385], [1.017, 0.044, 18.963], [5.733, -0.003, 24.435], [6.128, 3.094, 17.95], [7.985, 3.375, 19.068], [7.33, 6.437, 19.001], [9.495, 8.816, 15.656], [2.547, 7.711, 20.104], [3.186, 0.396, 13.969], [1.269, 0.359, 14.47], [7.482, 4.253, 23.543], [0.248, 2.455, 20.627], [6.013, 0.878, 22.131], [1.479, 6.329, 20.924], [2.772, 1.208, 18.461], [6.243, 2.692, 24.026], [8.874, 5.986, 23.555], [3.399, 0.88, 22.182], [3.601, 5.968, 24.067], [8.141, 0.449, 18.968], [2.275, 1.076, 23.828], [1.542, 2.66, 16.166], [1.088, 2.56, 12.332], [2.091, 4.11, 12.296], [6.431, 3.06, 13.779], [1.152, 5.424, 15.875], [3.366, 4.451, 19.61], [8.646, 6.311, 15.102], [3.514, 2.338, 14.266], [2.659, 6.852, 18.269], [5.838, 9.923, 16.187], [3.551, 0.014, 15.904], [1.11, 7.54, 16.754], [7.916, 0.156, 17.084], [-0.143, 2.867, 13.548], [5.39, 0.242, 14.102], [4.588, 4.028, 13.084], [0.528, 9.092, 11.447], [2.306, 7.919, 14.788], [6.239, 7.695, 17.097], [10.041, 0.792, 15.68], [0.902, 9.938, 17.146], [0.617, 8.274, 19.151], [6.668, 1.297, 13.526], [8.543, 3.957, 14.165]]}, "run_times": ["melt and quench of 2 cells with the learned potential PET-MAD, 64 runs (167 atoms): 3,600 to 5,682 s each on 4 vCPUs (AMD EPYC).", "r²SCAN relaxation, 127 runs (167 atoms): 162 to 1,112 s each on 16 vCPUs (AMD EPYC, Intel Xeon).", "HSE06 single point, 4 runs (167 atoms): 688 to 862 s each on 16 vCPUs (AMD EPYC, Intel Xeon)."]}